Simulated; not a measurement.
{"formula": "CdGaAlSe3S", "space_group": "P1", "property": "effective masses", "method": {"name": "r²SCAN+rVV10 without spin–orbit coupling or phonons, as the bare bands' conductivity masses, averaged over each edge's carriers at 300 K", "program": "The DFT code and BoltzTraP2 26.3.1", "known_error": "In our tests against HSE06 with spin–orbit coupling, r²SCAN's mean masses were 8% off for the electrons of 12 semiconductors and 13% off for the holes of nine, which were mostly too light."}, "notes": ["A carrier's mass is the harmonic mean over directions.", "The distance to the next band is the least at one k-point, among the states within 0.1 eV of the edge.", "Coordinates of k are in the reciprocal axes of the conventional cell.", "The remaining notes are on the crystal's structure and ground state.", "The gap in r²SCAN+rVV10 is typically 20 to 30% too narrow, by our tests."], "structure": {"cell": {"a": 5.697, "b": 5.742, "c": 6.634, "alpha": 115.44, "beta": 114.59, "gamma": 90.67}, "sites": [["Cd", "1a", 0, 0, 0], ["Ga", "1a", 0.7528, 0.2624, 0.5074], ["Al", "1a", 0.5107, 0.509, 0.999], ["Se", "1a", 0.1413, 0.1333, 0.7254], ["Se", "1a", 0.4041, 0.8682, 0.2782], ["Se", "1a", 0.8836, 0.4218, 0.2792], ["S", "1a", 0.6104, 0.5983, 0.7394]], "relaxed_in": "r²SCAN+rVV10", "starting_structure": "a calculated one from the Open Quantum Materials Database"}, "values": {"electron_mass_mₑ": 0.22, "electron_masses_by_direction_mₑ": {"at 12° from the normal to the ab plane": 0.28, "across that direction": 0.2}, "electron_density_of_states_mass_mₑ": 0.22, "effective_density_of_conduction_states_at_300_K_per_cm3": 2.5e+18, "conduction_bottom_at": "Γ", "distance_to_the_next_conduction_band_eV": 0.77, "hole_mass_mₑ": 1.1, "hole_masses_by_direction_mₑ": {"at 10° from [011]": 0.52, "at 20° from [110]": 1.4, "at 11° from [1−11]": 5.5}, "hole_density_of_states_mass_mₑ": 3.2, "effective_density_of_valence_states_at_300_K_per_cm3": 1.5e+20, "valence_top_at": "near k = (0.02, −0.14, 0.18)", "distance_to_the_next_valence_band_eV": 0.01}, "ground_state": {"method": "r²SCAN+rVV10", "program": "dft", "energy_above_hull_meV_per_atom": 18, "magnetic_order": "none"}, "notes_on_the_results": {"notes": ["The valence band comes within 0.02 eV of its top at Γ too."]}, "run_times": {"this_property": ["r²SCAN+rVV10 single point with band energies, 5 runs (7 atoms, 4×4×4 k-mesh): from 13 s (bands at 170 k-points) to 23 s (bands at 320 k-points) on 16 vCPUs (Intel Xeon), summing to 86 s.", "r²SCAN+rVV10 single point with band energies (7 atoms, 4×4×4 k-mesh, bands at 1 k-point): 19 s on 4 vCPUs (Intel Xeon).", "BoltzTraP2, band interpolation and Boltzmann transport (7 atoms, 4 bands, 711 irreducible k-points): 13 s on 4 vCPUs (AMD EPYC).", "Together these used 25 vCPU-minutes."]}}